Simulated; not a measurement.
{"formula": "MgSnSe2", "space_group": "R-3m", "property": "effective masses", "method": {"name": "r²SCAN without spin–orbit coupling or phonons, as the bare bands' conductivity masses, averaged over each edge's carriers at 300 K", "program": "The DFT code and BoltzTraP2 26.3.1", "known_error": "In our tests against HSE06 with spin–orbit coupling, r²SCAN's mean masses were 8% off for the electrons of 12 semiconductors and 13% off for the holes of nine, which were mostly too light."}, "notes": ["A carrier's mass is the harmonic mean over directions.", "The distance to the next band is the least at one k-point, among the states within 0.1 eV of the edge.", "Spin–orbit coupling on its heavy atoms can change the masses markedly.", "Coordinates of k are in the reciprocal axes of the conventional cell."], "structure": {"cell": {"a": 4.072, "c": 20.226}, "sites": [["Mg", "3a", 0, 0, 0], ["Sn", "3b", 0, 0, 0.5], ["Se", "6c", 0, 0, 0.2594]], "relaxed_in": "r²SCAN", "starting_structure": "a calculated one from the Alexandria database"}, "values": {"electron_mass_mₑ": 0.3, "electron_masses_by_direction_mₑ": {"in the ab plane": 0.39, "along c": 0.2}, "electron_density_of_states_mass_mₑ": 1.2, "effective_density_of_conduction_states_at_300_K_per_cm3": 3.1e+19, "conduction_bottom_at": "near k = (0.26, 0.26, 1.5)", "distance_to_the_next_conduction_band_eV": 1.33, "hole_mass_mₑ": 0.3, "hole_masses_by_direction_mₑ": {"in the ab plane": 0.54, "along c": 0.16}, "hole_density_of_states_mass_mₑ": 0.35, "effective_density_of_valence_states_at_300_K_per_cm3": 5.3e+18, "valence_top_at": "zone-boundary point k = (0, 0, 1.5)", "distance_to_the_next_valence_band_eV": 2.0}, "ground_state": {"method": "r²SCAN", "program": "dft", "energy_above_hull_meV_per_atom": 89, "magnetic_order": "none"}, "notes_on_the_results": {"notes": ["The remaining notes are on the crystal's structure and ground state.", "At its size, the gap in r²SCAN is typically 20 to 40% too narrow, by our tests, and can be under half the real one."]}, "run_times": {"this_property": ["r²SCAN single point with band energies, 7 runs (4 atoms, 256 k-points): from 5 s (bands at 1 k-point) to 11 s (bands at 320 k-points) on 4 vCPUs (AMD EPYC), summing to 63 s.", "BoltzTraP2, band interpolation and Boltzmann transport (4 atoms, 2 bands, 795 irreducible k-points): 44 s on 4 vCPUs (AMD EPYC).", "Together these used 7.1 vCPU-minutes."]}}